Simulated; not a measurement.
{"material": "amorphous SiO₂/largely crystalline HfO₂ with an oxide layer of 75% Sn and 25% Al", "family": "dipole layers between amorphous silica and largely crystalline hafnia", "design": {"dopant": "Sn", "codopant": "Al", "share": 25}, "added_cations_1e14_per_cm2": {"Al": 1.81, "Sn": 5.44}, "method": "Learned potentials made this structure. NEP89 quenched the two films, and PET-MAD relaxed them, and then, with every mass set to 25 u, melted the middle of the stack at 5000 K, held it at 3200 K for 4.5 ps, cooled it to 1400 K in 9 ps and then to 100 K, and relaxed it. r²SCAN at 500 eV (PAW, Γ point, dipole correction) then relaxed it for up to 12 steps, towards 0.12 eV/Å. Atoms tagged 0 stayed where the potentials put them, and those tagged 2 moved as one body. The undoped stacks' and crystalline oxides' values were calculated beforehand in the DFT code, with the same PAW files. A threshold shift is the vacuum step of a blank, which is the same stack with a layer of HfO₂, less this stack's.", "check_against_measurements": "This method missed its check: for six elements, differences between mean shifts were 0.32 V off, where 0.25 was allowed and predicting no change gives 0.44. That supports a large change's direction, and not its size. The other quantities are unchecked. Measured with Al alone, in other stacks: +40 mV for each 10¹⁴/cm² (Suarez-Segovia et al., IEEE Electron Device Letters), and +0.12 V for 0.56 nm of its oxide (Zheng et al., IEEE Transactions on Electron Devices, 2022). No measured shift was compared for Sn.", "limits": "There is no silicon channel, gate metal or fixed charge, and the layer was put at the interface by hand. The potentials have no explicit long-range electrostatics. PET-MAD's energies favour large dipoles more than r²SCAN's do, so it probably exaggerates differences between layers. The slab's free faces can set its gap. The melt's height is fixed by an assumed volume for each oxide, which the added thickness mostly repeats.", "note": "This is one small glass. Its step scatters from glass to glass by 0.6 to 1.2 V, depending on the layer, so only the mean of many is a prediction. A state's shares are as the DFT code divides it among the atoms, and another division would give other shares.", "zero_of_the_shifts": "The blank only adds HfO₂ to HfO₂, which should shift nothing, yet its vacuum step lies 0.26 ± 0.05 V from that of the stack with no layer, for an unknown cause. So the zero of these shifts is unsure by about that much, and those from the blank were mostly more negative than the measured ones.", "threshold_shift_of_all_cells_V": {"mean": 0.015, "standard_error": 0.067, "cells": 117, "mean_from_the_stack_with_no_layer": 0.282}, "r2SCAN": {"vacuum_step_hafnia_less_silica_eV": -0.931, "slab_gap_eV": 2.414, "highest_filled_state_shares": {"O": 0.95, "Si": 0.0, "Hf": 0.05, "Sn": 0.0, "Al": 0.0}, "lowest_empty_state_shares": {"O": 0.58, "Si": 0.03, "Hf": 0.03, "Sn": 0.36, "Al": 0.0}, "threshold_shift_V": -0.037, "largest_force_left_eV_per_angstrom": 0.251, "dopants": {"Al": {"effective_coordination_number": 3.88, "oxygen_bond_angstrom": 1.758, "share_of_its_oxygens_on_Si": 0.5, "share_of_its_oxygens_on_Hf": 0.5}, "Sn": {"effective_coordination_number": 4.85, "oxygen_bond_angstrom": 2.02, "share_of_its_oxygens_on_Si": 0.44, "share_of_its_oxygens_on_Hf": 0.63}}, "Si_O_Si_bridges": 38, "oxygens_on_one_Si": 20, "O_O_bonds": 0}, "structure_from_the_learned_potentials": {"cell_angstrom": [10.5, 10.5, 29.0], "elements": "O O O Si O O Si O O Si Si Si O O Si Si O Si O Si O Si Si Si O O Si O Si O O O Si Si O O Si O O Si O O Si O O O O O O O O O O Si O Si Si O O Si O O O O O O O O Si O O O O Hf Hf O O O O O O O O Hf Hf O O Hf O O O Hf O O O O Hf Hf O O O O Hf O Hf O O O Hf O Hf Hf O O O O O Hf Hf Hf O O O Hf Hf O O Hf O Hf O O O Hf O Hf O O O O Hf O Hf O O Sn O Sn O Sn Sn Al Al O O Sn O O O O Sn O O O O O O", "tags": "01101111001111000100001000001101110101111011110100001100111001111000101021211221222121121211111111222211122221221211122112212211122222112112221111111111111111111111111", "positions_angstrom": [[9.99, 1.163, 5.23], [7.287, 0.325, 11.148], [0.063, 3.648, 14.483], [6.334, 0.602, 7.02], [10.357, 8.557, 9.214], [8.979, 2.803, 12.421], [9.696, 2.368, 13.806], [0.094, 9.869, 11.576], [8.33, 4.993, 7.723], [7.31, 4.896, 8.987], [10.442, 1.778, 9.13], [5.534, 7.497, 9.653], [6.448, 8.655, 10.332], [4.95, 0.34, 9.878], [10.016, 8.405, 7.611], [2.273, 7.023, 6.84], [2.165, 5.665, 5.942], [0.265, 6.549, 12.492], [5.89, 4.426, 8.306], [10.462, 2.546, 6.02], [2.137, 4.033, 8.012], [7.879, 7.685, 5.797], [4.576, 1.625, 10.782], [8.198, 4.75, 6.106], [9.816, 9.944, 7.11], [5.176, 10.099, 6.468], [4.969, 8.501, 6.69], [7.59, 0.715, 6.002], [4.534, 8.657, 13.973], [10.461, 5.072, 11.942], [8.616, 7.689, 7.235], [8.198, 4.222, 10.191], [2.174, 3.269, 10.813], [10.485, 10.138, 13.171], [2.608, 6.528, 8.365], [0.604, 2.984, 10.166], [9.007, 10.452, 5.785], [3.231, 2.274, 10.138], [5.799, 2.728, 10.777], [6.45, 10.207, 9.905], [5.625, 5.675, 16.798], [3.49, 7.952, 6.246], [7.24, 2.881, 15.073], [6.649, 6.295, 9.584], [8.932, 1.758, 9.595], [1.641, 7.088, 11.805], [8.546, 9.016, 5.033], [8.591, 1.95, 14.898], [6.987, 0.029, 8.385], [0.841, 7.789, 6.89], [8.214, 6.169, 5.263], [1.482, 3.083, 5.659], [2.478, 4.797, 10.408], [2.95, 7.965, 11.351], [6.249, 7.796, 5.952], [5.566, 3.624, 6.908], [1.82, 5.279, 9.002], [0.468, 6.409, 14.115], [0.861, 0.495, 9.372], [2.477, 4.132, 6.427], [10.492, 2.224, 7.602], [5.99, 8.228, 13.461], [4.215, 7.23, 10.602], [3.53, 8.633, 12.71], [6.204, 2.499, 13.847], [5.664, 2.043, 7.22], [4.088, 3.887, 6.279], [4.992, 8.235, 8.279], [0.761, 9.568, 10.131], [6.736, 4.058, 5.859], [0.236, 5.494, 9.184], [9.41, 3.754, 5.676], [3.565, 0.386, 21.953], [8.767, 7.408, 19.928], [2.153, 5.643, 22.438], [10.013, 8.918, 19.44], [5.382, 3.457, 18.947], [8.774, 2.144, 23.917], [8.775, 9.14, 23.918], [7.863, 3.848, 18.367], [1.038, 0.393, 22.152], [6.289, 3.894, 22.153], [0.716, 9.144, 23.964], [9.189, 3.99, 19.834], [10.069, 0.392, 23.545], [1.01, 9.211, 13.979], [2.963, 2.185, 15.047], [2.154, 9.143, 22.438], [8.084, 0.163, 18.018], [8.774, 5.644, 23.92], [1.882, 6.34, 16.264], [3.636, 4.034, 19.766], [7.491, 1.807, 20.153], [4.55, 8.08, 18.32], [7.629, 5.618, 20.317], [3.514, 4.95, 14.465], [7.968, 8.239, 13.438], [4.68, 9.482, 16.994], [8.817, 7.387, 21.96], [3.524, 9.14, 23.911], [8.817, 0.388, 21.962], [0.715, 2.144, 23.966], [1.48, 8.25, 15.635], [2.982, 4.667, 17.87], [9.386, 5.563, 15.171], [6.29, 0.395, 22.152], [3.564, 3.89, 21.954], [1.036, 3.893, 22.15], [4.817, 7.393, 23.539], [2.334, 5.587, 20.286], [7.405, 9.144, 22.445], [2.152, 2.144, 22.437], [0.43, 3.65, 18.612], [5.963, 2.143, 23.966], [8.449, 7.398, 15.148], [10.108, 5.849, 19.663], [2.452, 9.108, 20.262], [4.816, 0.392, 23.538], [10.069, 3.892, 23.544], [8.257, 8.826, 17.023], [0.51, 0.624, 18.636], [1.039, 7.392, 22.152], [6.29, 7.394, 22.154], [8.999, 0.317, 19.855], [4.817, 3.892, 23.539], [5.964, 5.642, 23.967], [6.525, 9.13, 16.249], [6.428, 5.322, 18.571], [10.396, 8.714, 16.722], [7.404, 2.144, 22.444], [3.522, 2.141, 23.908], [3.524, 5.644, 23.909], [0.717, 5.642, 23.964], [10.069, 7.392, 23.544], [7.747, 7.27, 18.165], [1.068, 5.551, 18.166], [3.566, 7.388, 21.953], [5.096, 0.57, 18.023], [9.97, 5.571, 16.933], [8.814, 3.891, 21.962], [7.404, 5.644, 22.446], [5.964, 9.145, 23.966], [6.554, 1.868, 18.319], [9.989, 2.136, 20.346], [9.335, 7.347, 12.318], [4.523, 1.527, 14.092], [0.278, 1.202, 13.538], [7.693, 2.247, 11.063], [3.867, 7.816, 15.244], [2.053, 3.717, 14.2], [3.797, 5.813, 16.234], [9.984, 4.515, 10.404], [0.936, 2.148, 19.346], [4.214, 1.076, 12.248], [8.935, 9.895, 13.625], [3.472, 7.354, 19.835], [2.446, 2.409, 20.152], [7.801, 4.396, 14.913], [1.819, 7.384, 18.544], [2.136, 3.079, 12.38], [1.295, 9.319, 18.576], [6.495, 2.447, 16.405], [2.286, 9.048, 10.335], [4.526, 10.146, 14.744], [2.5, 9.512, 16.885], [4.862, 5.812, 19.795], [7.728, 9.164, 20.39]]}, "structure_after_r2SCAN": {"cell_angstrom": [10.5, 10.5, 29.0], "elements": "O O O Si O O Si O O Si Si Si O O Si Si O Si O Si O Si Si Si O O Si O Si O O O Si Si O O Si O O Si O O Si O O O O O O O O O O Si O Si Si O O Si O O O O O O O O Si O O O O Hf Hf O O O O O O O O Hf Hf O O Hf O O O Hf O O O O Hf Hf O O O O Hf O Hf O O O Hf O Hf Hf O O O O O Hf Hf Hf O O O Hf Hf O O Hf O Hf O O O Hf O Hf O O O O Hf O Hf O O Sn O Sn O Sn Sn Al Al O O Sn O O O O Sn O O O O O O", "tags": "01101111001111000100001000001101110101111011110100001100111001111000101021211221222121121211111111222211122221221211122112212211122222112112221111111111111111111111111", "positions_angstrom": [[9.99, 1.163, 5.23], [7.403, 0.275, 11.172], [0.405, 3.55, 14.446], [6.334, 0.602, 7.02], [10.371, 8.561, 9.205], [9.3, 2.712, 12.379], [10.054, 2.284, 13.749], [0.208, 9.878, 11.537], [8.33, 4.993, 7.723], [7.31, 4.896, 8.987], [10.44, 1.79, 9.136], [5.598, 7.505, 9.617], [6.523, 8.646, 10.285], [5.006, 0.302, 10.029], [10.016, 8.405, 7.611], [2.273, 7.023, 6.84], [2.165, 5.665, 5.942], [0.356, 6.594, 12.331], [5.89, 4.426, 8.306], [10.462, 2.546, 6.02], [2.137, 4.033, 8.012], [7.879, 7.685, 5.797], [4.669, 1.66, 10.847], [8.198, 4.75, 6.106], [9.816, 9.944, 7.11], [5.176, 10.099, 6.468], [4.969, 8.501, 6.69], [7.59, 0.715, 6.002], [4.746, 8.555, 13.709], [10.424, 5.1, 11.949], [8.616, 7.689, 7.235], [8.204, 4.248, 10.212], [2.224, 3.243, 10.789], [10.721, 10.053, 13.144], [2.608, 6.528, 8.365], [0.66, 2.982, 10.137], [9.007, 10.452, 5.785], [3.311, 2.251, 10.168], [5.919, 2.708, 10.685], [6.519, 10.212, 9.932], [5.959, 5.354, 16.456], [3.49, 7.952, 6.246], [7.558, 2.708, 14.74], [6.697, 6.31, 9.543], [8.951, 1.809, 9.665], [1.736, 7.08, 11.64], [8.546, 9.016, 5.033], [8.945, 1.868, 14.862], [6.987, 0.029, 8.385], [0.841, 7.789, 6.89], [8.214, 6.169, 5.263], [1.482, 3.083, 5.659], [2.536, 4.774, 10.394], [3.03, 7.981, 11.198], [6.249, 7.796, 5.952], [5.566, 3.624, 6.908], [1.838, 5.271, 9.016], [0.63, 6.481, 13.945], [0.873, 0.505, 9.317], [2.477, 4.132, 6.427], [10.492, 2.224, 7.602], [6.169, 8.094, 13.153], [4.278, 7.183, 10.525], [3.668, 8.672, 12.522], [6.744, 2.259, 13.367], [5.664, 2.043, 7.22], [4.088, 3.887, 6.279], [4.992, 8.235, 8.279], [0.814, 9.581, 10.069], [6.736, 4.058, 5.859], [0.262, 5.489, 9.231], [9.41, 3.754, 5.676], [3.843, -0.008, 21.586], [9.046, 6.989, 19.569], [2.43, 5.249, 22.071], [10.212, 8.502, 18.945], [5.676, 3.086, 18.569], [9.051, 1.751, 23.55], [9.053, 8.746, 23.551], [8.13, 3.438, 17.911], [1.315, -0.0, 21.785], [6.566, 3.501, 21.786], [0.993, 8.75, 23.597], [9.438, 3.58, 19.453], [10.347, -0.001, 23.178], [1.308, 9.095, 13.813], [3.318, 1.953, 15.077], [2.431, 8.749, 22.071], [8.365, -0.105, 17.656], [9.052, 5.251, 23.553], [2.184, 5.861, 15.816], [3.932, 3.636, 19.411], [7.761, 1.467, 19.768], [4.806, 7.638, 17.92], [7.919, 5.187, 19.94], [4.044, 4.542, 14.23], [8.13, 8.229, 13.341], [4.966, 9.155, 16.691], [9.094, 6.994, 21.593], [3.801, 8.747, 23.544], [9.095, -0.005, 21.594], [0.993, 1.75, 23.598], [1.766, 7.903, 15.286], [3.289, 4.308, 17.529], [9.638, 5.375, 14.907], [6.567, 0.002, 21.785], [3.842, 3.496, 21.587], [1.314, 3.499, 21.783], [5.095, 6.999, 23.172], [2.606, 5.201, 19.906], [7.683, 8.75, 22.078], [2.429, 1.75, 22.07], [0.668, 3.242, 18.189], [6.241, 1.75, 23.599], [8.654, 7.182, 14.927], [10.393, 5.426, 19.329], [2.689, 8.685, 19.887], [5.094, -0.002, 23.171], [10.347, 3.499, 23.177], [8.566, 8.46, 16.744], [0.758, 0.21, 18.367], [1.316, 6.999, 21.784], [6.568, 7.001, 21.787], [9.282, -0.068, 19.494], [5.095, 3.499, 23.172], [6.241, 5.249, 23.6], [6.839, 8.832, 15.944], [6.706, 4.959, 18.228], [10.708, 8.405, 16.387], [7.681, 1.75, 22.077], [3.8, 1.748, 23.541], [3.802, 5.251, 23.542], [0.994, 5.248, 23.597], [10.347, 6.998, 23.176], [7.98, 6.883, 17.843], [1.351, 5.144, 17.82], [3.844, 6.995, 21.586], [5.413, 0.248, 17.699], [10.232, 5.397, 16.656], [9.092, 3.498, 21.594], [7.682, 5.25, 22.079], [6.241, 8.752, 23.598], [6.885, 1.529, 17.938], [10.263, 1.771, 19.988], [9.47, 7.448, 12.148], [5.015, 1.468, 14.206], [0.598, 1.086, 13.54], [7.749, 2.218, 11.247], [4.114, 7.596, 14.918], [2.427, 3.458, 14.182], [4.136, 5.542, 15.947], [9.985, 4.473, 10.412], [1.2, 1.769, 18.972], [4.344, 1.313, 12.387], [9.202, 9.808, 13.705], [3.727, 6.956, 19.464], [2.706, 2.043, 19.767], [8.002, 4.248, 14.71], [2.104, 6.986, 18.108], [2.066, 3.08, 12.346], [1.552, 8.921, 18.192], [6.464, 2.087, 15.803], [2.35, 9.066, 10.203], [4.861, 9.983, 14.57], [2.808, 9.184, 16.6], [5.14, 5.432, 19.445], [8.018, 8.775, 20.014]]}, "run_times": ["melt and quench of 2 cells with the learned potential PET-MAD, 64 runs (167 atoms): 3,048 to 6,376 s each on 4 vCPUs (AMD EPYC, Intel Xeon).", "r²SCAN relaxation, 128 runs (167 atoms): 121 to 1,069 s each on 16 vCPUs (AMD EPYC, Intel Xeon).", "HSE06 single point, 2 runs (167 atoms): 649 to 962 s each on 16 vCPUs (Intel Xeon)."]}